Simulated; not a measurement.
{"step": "SiF* + H* → HF* + Si*", "face": "Mo(110)", "about": "Part of a network of reactions for the thermal atomic layer deposition of Mo on itself. The slab was cut from the crystal at rev-vdW-DF2's lattice (a = 3.149 Å), and is 6.7 Å thick, with its lowest 50% of atoms held. In rev-vdW-DF2's tests of this slab with Cl, CO and an adatom, a finer k-mesh than the energies' moved an energy of adsorption by up to 0.03 eV (1.5%), a wider cell (where the site was the same) by 0.02 eV (0.8%), and more held layers by 0.02 eV (0.9%), where the percentages are of those energies' mean size. ", "method": "Plane-wave PAW DFT in our DFT code. rev-vdW-DF2 made the structures and vibrations, from starts that learned potentials proposed, and r²SCAN+rVV10, optB88-vdW and RPBE are single points on those structures. optB88-vdW is close kin to rev-vdW-DF2, so their agreement shows little, and RPBE has no dispersion, so it binds large fragments too weakly. A star marks what is adsorbed. Each fragment is alone in its cell on a clean face, where a film that grows is crowded and rough. Energies are electronic, with no zero-point energy unless they say so. The slab is Mo64, with its lowest 32 atoms held, in a cell of 1.12 nm² by 25 Å, with a dipole correction. Its k-mesh is 2×2 shifted for structures and 3×3 for energies, which are extrapolated from a Gaussian smearing of 0.2 eV. Each energy had a search for lower electronic states. rev-vdW-DF2's also tested for a magnet, and the other methods have spin only where it found one. Wavenumbers are with the slab held still, so by the reduced mass the stretch of a bond to one of its atoms is too low, by up to about half where that atom is much the lighter. Reactants and products are each at their lowest found, and apart, from runs that aren't among those timed here. Atoms count as bonded within 1.22 times the sum of their covalent radii plus 0.1 Å, and hollows of different stacking aren't told apart.", "search": "The learned potential PET-MAD began 18 scans and 40 guesses with the bonds half made, and refined the lowest, which it also tried at 24 other places. Another learned potential climbed from 32 copies of the lowest tops. DFT tried 1 of the lowest paths, and a lower one may exist. Moves between sites and conformers are taken to be faster than the step. One calculator jumped between all these structures, which is the likely cause of any warning on its trajectory's energy.", "known_errors": ["Against 15 barriers of small molecules on Ru, Rh, Ir and NiAl, derived from measurements (three are those of functionals that match molecular beams, one of them RPBE), the mean absolute error was 0.41 eV (46% of the mean size) in rev-vdW-DF2, 0.50 (55%) in r²SCAN+rVV10, 0.35 (39%) in optB88-vdW and 0.16 (18%) in RPBE. On average rev-vdW-DF2 put the 7 from the gas 0.56 eV (77%) too low, the 5 splittings on the surface 0.29 eV (31%) too low and the 3 recombinations 0.28 eV (22%) too high. In rev-vdW-DF2, 29 differences between them of over 0.2 eV (0.87 on average) were 58% off, and 86% had the right sign. So rev-vdW-DF2 missed our pass mark (0.2 eV and 25%, with differences under 50% off and 85% right in sign). RPBE met it. Trends between faces are barely tested. No measured case had a halogen, a precursor or a large ligand, or was on Mo or a silicide.", "A random 162 steps were searched again on PET-MAD alone, about three times as hard and from another seed. In rev-vdW-DF2 its top was over 0.1 eV lower (about 14% of a typical barrier) in 24, and that much higher in 11. Only 10 of the lower ones were converged saddles that lead to the products, and those were at most 0.5 eV lower.", "As a test of the program alone, VASP made r²SCAN+rVV10 single points on the same structures for 1099 steps of smaller fragments without spin. Its barriers differed from our DFT code's by a mean 0.004 eV (0.6% of their mean size), and by at most 0.03."], "outcome": "The top is a saddle that was converged on DFT's forces, with a negative curvature along its mode. DFT relaxations from its two sides gave the structures before and after it. Those could stop at 0.05 eV/Å, so either may be a shelf and no true minimum.", "top_above_the_reactants_eV": {"rev-vdW-DF2": 2.54, "r²SCAN+rVV10": 2.79, "optB88-vdW": 2.6, "RPBE": 2.57, "range": "0.25 eV, 10% of their mean size (0.25 eV without RPBE)"}, "reaction_energy_eV": {"rev-vdW-DF2": 1.89, "r²SCAN+rVV10": 2.04, "optB88-vdW": 1.91, "RPBE": 1.9, "range": "0.15 eV, 8% of their mean size (0.15 eV without RPBE)", "signs": "agree"}, "rates": {"about": "By transition-state theory, at kT/h over the highest in free energy of the top and the two sides, with no tunnelling, diffusion or count of equivalent paths. Where two fragments meet, a constant is per site, and is to be multiplied by both coverages. The adsorbate's atoms vibrate harmonically on a rigid slab, with imaginary modes and those under 50 cm⁻¹ raised to that, which understates the entropy of what is loosely bound.", "°C": [200, 300, 400], "forward": {"rev-vdW-DF2_zero_point_change_to_the_top_eV": -0.1, "rev-vdW-DF2_prefactor_over_the_top_at_300_°C_per_s": "1.9e+13", "log10_rate_constant_per_s": {"rev-vdW-DF2": [-12.8, -8.2, -4.9], "r²SCAN+rVV10": [-15.6, -10.4, -6.8], "optB88-vdW": [-13.5, -8.7, -5.4], "RPBE": [-13.1, -8.4, -5.1], "range": [2.8, 2.2, 1.9], "range_without_RPBE": [2.8, 2.2, 1.9]}}, "backward": {"rev-vdW-DF2_zero_point_change_to_the_top_eV": -0.12, "rev-vdW-DF2_prefactor_over_the_top_at_300_°C_per_s": "1.4e+12", "log10_rate_constant_per_s": {"rev-vdW-DF2": [6.6, 7.5, 8.2], "r²SCAN+rVV10": [5.4, 6.6, 7.4], "optB88-vdW": [6.1, 7.2, 7.9], "RPBE": [6.4, 7.4, 8.1], "range": [1.2, 0.9, 0.8], "range_without_RPBE": [1.2, 0.9, 0.8]}}}, "in_rev-vdW-DF2": {"apart": {"SiF*": "Si to 4 Mo", "H*": "H to 3 Mo", "HF*": "F to 1 Mo", "Si*": "Si to 4 Mo"}, "along_the_path": {"before": {"eV_against_the_top_on_the_structures_mesh": -2.35, "parting_F1–Si2_Å": 1.61, "forming_F1–H3_Å": 3.3, "bonded": "Si to 4 Mo; H to 3 Mo"}, "top": {"eV_against_the_top_on_the_structures_mesh": 0.0, "parting_F1–Si2_Å": 2.01, "forming_F1–H3_Å": 1.16, "bonded": "Si to 4 Mo"}, "after": {"eV_against_the_top_on_the_structures_mesh": -0.74, "parting_F1–Si2_Å": 3.51, "forming_F1–H3_Å": 0.98, "bonded": "F to 1 Mo; Si to 4 Mo"}}, "at_the_top": {"bonds_to_the_slab_Å": {"Si2–Mo(s)": [2.42, 2.46, 2.74, 2.85]}, "own_bonds_Å": {"F1–Si2": 2.01, "F1–H3": 1.16}, "bader_charge_e": -0.34, "bader_charges_e": {"F1": -0.76, "Si2": 0.11, "H3": 0.31}, "work_function_eV": {"clean": 4.84, "with_it": 4.99}, "d_band_centre_of_the_bonded_atoms_when_clean_eV": -0.21, "largest_move_of_a_slab_atom_Å": 0.1, "wavenumbers_cm-1": "951i 67 104 154 247 287 479 531 1002", "structure_Å": "F1 0.00 0.00 2.98; Si2 1.60 0.21 1.78; H3 -0.47 -0.24 1.94; Mo(s) 0.55 -1.13 0.00; Mo(s) -0.29 1.49 0.07; Mo(s) 3.33 -1.09 0.09; Mo(s) 2.48 1.58 -0.01"}}, "run_times": ["a search for a fragment's poses with the learned potential PET-MAD (66 atoms): 55 s on 16 vCPUs (AMD EPYC).", "a search for a step's saddles with the learned potential PET-MAD (67 atoms): 787 s on 16 vCPUs (AMD EPYC).", "rev-vdW-DF2 search for a saddle and its ends in our DFT code, with the learned potential PET-MAD choosing the steps (67 atoms): 526 s on 16 vCPUs (AMD EPYC).", "rev-vdW-DF2 relaxation of a slab in our DFT code (64 atoms): 29 s on 16 vCPUs (AMD EPYC).", "rev-vdW-DF2 single point on a slab in our DFT code, with a search for lower electronic states, 3 runs (64 to 67 atoms): 20 to 318 s each on 16 vCPUs (AMD EPYC).", "r²SCAN+rVV10 single point on a slab in our DFT code, with a search for lower electronic states, 2 runs (64 to 67 atoms): 128 to 166 s each on 16 vCPUs (AMD EPYC).", "optB88-vdW single point on a slab in our DFT code, with a search for lower electronic states, 2 runs (64 to 67 atoms): 38 to 41 s each on 16 vCPUs (AMD EPYC).", "RPBE single point on a slab in our DFT code, with a search for lower electronic states, 2 runs (64 to 67 atoms): 38 to 45 s each on 16 vCPUs (AMD EPYC).", "searches for saddles and their ends with a learned potential, and not DFT (67 atoms): 13 s on one shared H100.", "rev-vdW-DF2 force constants of an adsorbate by finite differences in our DFT code (67 atoms): 265 s on 16 vCPUs (AMD EPYC)."]}